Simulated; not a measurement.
{"formula": "AgBi3O6", "space_group": "P2/m", "property": "surface energy and band edges", "of": {"face": "(1 0 0)", "termination": "half a plane of O, with Bi at 0.45 Å beneath it as cut"}, "method": {"name": "r²SCAN on a slab, with HSE06 for the band edges that are marked so", "program": "dft", "known_error": "In our tests on ten faces, ionisation energies were on average 0.4 eV off in HSE06 and 0.8 in r²SCAN, and up to 1.1 and 1.7 too low (MgO), and seven faces' affinities 0.3 and 0.4 eV off on average, and up to 0.9 and 1.2; the surface energy is untested."}, "notes": ["The cut leaves half of one plane on each side, and a face that ends in a whole plane can have very different values.", "The cut breaks 20.3 Bi–O (2.23 to 2.64 Å) bonds per nm², for the two new faces together.", "The slab is bare and stoichiometric. A learned potential (PET-OMat) chose its cut and starting positions, from which r²SCAN relaxed it, with its middle held. A reconstruction may have been missed.", "The remaining notes are on the crystal's structure and ground state.", "r²SCAN puts Cu's and Ag's filled d levels too high, so such a compound's gap is typically 0.8 to 1.5 eV too narrow, and can close."], "caution": "Some of these results are doubtful; see the notes after them.", "structure": {"cell": {"a": 3.955, "b": 5.677, "c": 6.953, "beta": 101.26}, "sites": [["Ag", "1a", 0, 0, 0], ["Bi", "1c", 0, 0, 0.5], ["Bi", "2n", 0.3827, 0.5, 0.2371], ["O", "2l", 0.5, 0.2672, 0.5], ["O", "4o", 0.0799, 0.243, 0.8051]], "relaxed_in": "r²SCAN", "starting_structure": "a calculated one, made by putting other elements into a structure from the Materials Project or the Crystallography Open Database and relaxing it with the learned potential PET-OMat", "slab": {"atoms": 100, "thickness_A": 19.4, "surface_cell": {"a": 6.95, "b": 11.35, "gamma": 90.0}}}, "values": {"surface_energy_J_per_m2": 0.51, "ionisation_energy_eV": 5.62, "electron_affinity_eV": 4.83, "ionisation_energy_hse06_eV": 6.14, "electron_affinity_hse06_eV": 4.64, "gap_at_face_eV": 0.79, "tensile_surface_stress_averaged_over_directions_N_per_m": -0.5, "outer_atoms_move_out_from_slab_middle_A": {"O": -0.14}}, "ground_state": {"method": "r²SCAN", "program": "dft", "energy_above_hull_meV_per_atom": 49, "magnetic_order": "none"}, "notes_on_the_results": {"notes": ["Relaxing forms new Bi–O bonds of 2.21 Å in place of severed ones.", "The values leave out spin–orbit coupling, which takes the crystal's gap from 0.79 to 0.79 eV, and can move both band edges.", "Another cut of this face, which the learned potential puts about as low or lower, wasn't calculated to the end or failed a check.", "The remaining notes are on the crystal's structure and ground state.", "The crystal's relaxation began in space group P-1 with 10 atoms in the primitive cell, and ended within 0.03 Å of the higher symmetry of space group P2/m.", "Another structure of this formula, one from Alexandria in space group P2_1/c, lies 11 meV per atom below the crystal."]}, "run_times": {"this_property": ["The learned potential PET-OMat, first guess at the structure, which DFT may not use (10 atoms): 9 s on 4 vCPUs (Intel Xeon).", "The learned potential PET-OMat, screening and relaxations of candidate slabs, 3 runs (at most 128 atoms): from 78 s (1 face) to 10 min (13 faces) on 16 vCPUs, summing to 13 min.", "r²SCAN relaxation in a fixed cell (40 atoms, 16 k-points, cell with vacuum, 8 steps): 41 s on 16 vCPUs (AMD EPYC).", "r²SCAN single point (40 atoms, 25 k-points, cell with vacuum): 28 s on 16 vCPUs (AMD EPYC).", "r²SCAN single point, 2 runs: 20 s (10 atoms, 275 k-points) and 25 s (20 atoms, 120 k-points) on 4 vCPUs (Intel Xeon).", "r²SCAN relaxation in a fixed cell, 5 runs (cell with vacuum): from 77 s (60 atoms, 16 k-points, 6 steps) to 3.2 min (100 atoms, 8 k-points, 7 steps) on 16 vCPUs (Intel Xeon), summing to 11 min.", "r²SCAN single point, 12 runs: from 18 s (20 atoms, 135 k-points) to 2.4 min (50 atoms, 80 k-points, cell with vacuum) on 16 vCPUs (Intel Xeon), summing to 12 min.", "r²SCAN single point (10 atoms, 225 k-points): 12 s on 4 vCPUs (Intel Xeon).", "r²SCAN single point with band energies, 3 runs (cell with vacuum): from 66 s (60 atoms, 25 k-points, bands at 20 k-points) to 3.0 min (100 atoms, 12 k-points, bands at 14 k-points) on 16 vCPUs, summing to 6.1 min.", "r²SCAN single point with band energies, 2 runs (10 atoms, bands at 1 k-point): 8 s (112 k-points) and 9 s (140 k-points) on 4 vCPUs (Intel Xeon).", "HSE06 single point with band energies (10 atoms, 112 k-points, bands at 6 k-points): 34 s on 16 vCPUs (Intel Xeon).", "HSE06 single point, 3 runs (cell with vacuum): from 3.1 min (40 atoms, 9 k-points) to 5.5 min (60 atoms, 6 k-points) on 16 vCPUs (Intel Xeon), summing to 13 min.", "Together these used 15 vCPU-hours.", "These runs were for 4 cuts of its faces together."]}}